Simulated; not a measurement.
{"series": "Capture at the levels of N_O–Sn_In in crystalline InGaZnO₄, with Ga and Zn ordered in rows", "what_changes": "the charge", "about": "These values are gathered from the members' own records, and the series may have further members that aren't given here. A pair of members is compared in the methods that have both. The methods disagree on it if two put it in opposite orders, each by more than any stated margin, and it's otherwise too close to tell if one is within that margin. Signs are counted likewise. A percentage is null where the mean size is within the margin. Agreement between methods doesn't show that they're right.", "quantities": [{"quantity": "the level above the valence band, in eV", "methods_and_checks": ["DFT, in supercells of 120 to 224 sites, with the screened hybrid HSE06, r²SCAN with 1/ε∞ of exact exchange (DD-r²SCAN), the middle-range hybrid HISS and plain r²SCAN. Each has its own band edges and its own curves, along the line between the two charges' minima. A small v is a vacancy. HSE06's levels passed their lab check, missing 55 measured ones, mostly in Si, Ge and GaN, by 0.13 eV on average (10% of the gap), while HISS's and r²SCAN's failed it. HSE06's differences within a host missed by 0.14 eV, nearly their own mean size, its only three in oxides were about 0.4 eV too shallow, and no gate oxide or silicon nitride was checked."], "members": [{"member": "(+2/+1)", "note": "It lies on site 1 of In's 2 kinds (6 O at a mean 2.19 Å in the crystal) and site 4 of O's 4 kinds (3 In and 1 Zn at a mean 2.12 Å in the crystal). +2 is never the stable charge. Its own record has further notes. It's outside the gap in r²SCAN.", "HSE06": 0.38, "DD-r²SCAN": 0.99, "HISS": 0.95, "r²SCAN": -0.36}, {"member": "(+1/0)", "note": "It lies on site 1 of In's 2 kinds (6 O at a mean 2.19 Å in the crystal) and site 2 of O's 4 kinds (1 Ga and 3 In at a mean 2.15 Å in the crystal). Its own record has further notes.", "HSE06": 0.96, "DD-r²SCAN": 1.64, "HISS": 1.57}]}, {"quantity": "the mean of the two charges' relaxation energies, in eV", "methods_and_checks": ["DFT, in supercells of 120 to 224 sites, with the screened hybrid HSE06, r²SCAN with 1/ε∞ of exact exchange (DD-r²SCAN), the middle-range hybrid HISS and plain r²SCAN. Each has its own band edges and its own curves, along the line between the two charges' minima. A small v is a vacancy. These missed their lab check: 20 in HSE06, mostly in GaN, were too large by 0.17 eV on average (53% of their mean), as an offset and not a factor, though changes within a host were good to 28%."], "members": [{"member": "(+2/+1)", "note": "It lies on site 1 of In's 2 kinds (6 O at a mean 2.19 Å in the crystal) and site 4 of O's 4 kinds (3 In and 1 Zn at a mean 2.12 Å in the crystal). +2 is never the stable charge. Its own record has further notes. r²SCAN's rests on an extended curve.", "HSE06": 0.91, "DD-r²SCAN": 1.07, "HISS": 1.2}, {"member": "(+1/0)", "note": "It lies on site 1 of In's 2 kinds (6 O at a mean 2.19 Å in the crystal) and site 2 of O's 4 kinds (1 Ga and 3 In at a mean 2.15 Å in the crystal). Its own record has further notes. r²SCAN's rests on an extended curve.", "HSE06": 1.02, "DD-r²SCAN": 1.14, "HISS": 1.24, "r²SCAN": 0.74}]}, {"quantity": "the classical barrier to capturing an electron, in eV, where the level is in the gap and the curves give one under 2.5", "methods_and_checks": ["DFT, in supercells of 120 to 224 sites, with the screened hybrid HSE06, r²SCAN with 1/ε∞ of exact exchange (DD-r²SCAN), the middle-range hybrid HISS and plain r²SCAN. Each has its own band edges and its own curves, along the line between the two charges' minima. A small v is a vacancy. These missed their lab check: half of 16 in HSE06 were 0.12 to 2.3 eV where the measured activation energy is under 0.09, so a high one doesn't show that the real capture is slow."], "members": [{"member": "(+2/+1)", "note": "It lies on site 1 of In's 2 kinds (6 O at a mean 2.19 Å in the crystal) and site 4 of O's 4 kinds (3 In and 1 Zn at a mean 2.12 Å in the crystal). +2 is never the stable charge. Its own record has further notes. HSE06's, DD-r²SCAN's and HISS's rest on an extended curve."}, {"member": "(+1/0)", "note": "It lies on site 1 of In's 2 kinds (6 O at a mean 2.19 Å in the crystal) and site 2 of O's 4 kinds (1 Ga and 3 In at a mean 2.15 Å in the crystal). Its own record has further notes."}]}, {"quantity": "the classical barrier to capturing a hole, in eV, where the level is in the gap and the curves give one under 2.5", "methods_and_checks": ["DFT, in supercells of 120 to 224 sites, with the screened hybrid HSE06, r²SCAN with 1/ε∞ of exact exchange (DD-r²SCAN), the middle-range hybrid HISS and plain r²SCAN. Each has its own band edges and its own curves, along the line between the two charges' minima. A small v is a vacancy. These missed their lab check: half of 16 in HSE06 were 0.12 to 2.3 eV where the measured activation energy is under 0.09, so a high one doesn't show that the real capture is slow."], "members": [{"member": "(+2/+1)", "note": "It lies on site 1 of In's 2 kinds (6 O at a mean 2.19 Å in the crystal) and site 4 of O's 4 kinds (3 In and 1 Zn at a mean 2.12 Å in the crystal). +2 is never the stable charge. Its own record has further notes. DD-r²SCAN's rests on an extended curve.", "HSE06": 0.07, "DD-r²SCAN": 0.0, "HISS": 0.0}, {"member": "(+1/0)", "note": "It lies on site 1 of In's 2 kinds (6 O at a mean 2.19 Å in the crystal) and site 2 of O's 4 kinds (1 Ga and 3 In at a mean 2.15 Å in the crystal). Its own record has further notes.", "HSE06": 0.0, "HISS": 0.04}]}]}